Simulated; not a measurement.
{"step": "CH3CH(CH3)OH* → CH3CH(CH2)OH* + H*", "covered_by": "chd*, 3 in the cell, or 1.9 a nm²", "abbreviations": {"chd": "1,3-cyclohexadiene, C6H8"}, "face": "Ru(0001)", "about": "Part of a network of reactions for the thermal atomic layer deposition of Ru on itself. The slab was cut from the crystal at rev-vdW-DF2's lattice (a = 2.711, c = 4.276 Å), and is 6.4 Å thick, with its lowest 50% of atoms held. In rev-vdW-DF2's tests of this slab with Cl, CO and an adatom, a finer k-mesh than the energies' moved an energy of adsorption by up to 0.01 eV (0.5%), a wider cell (where the site was the same) by 0.01 eV (0.6%), and more held layers by 0.07 eV (3.3%), where the percentages are of those energies' mean size.", "method": "Plane-wave PAW DFT in our DFT code. rev-vdW-DF2 made the structures and vibrations, from starts that learned potentials proposed, and r²SCAN+rVV10, optB88-vdW and RPBE are single points on those structures. optB88-vdW is close kin to rev-vdW-DF2, so their agreement shows little. RPBE has no dispersion, so it binds large fragments too weakly, to the slab and to each other. A star marks what is adsorbed. Energies are electronic, with no zero-point energy unless they say so. PET-MAD ran with D3 dispersion. The slab is Ru100, with its lowest 50 atoms held, in a cell of 1.59 nm² by 25 Å, with a dipole correction. Its k-mesh is 2×2 shifted for structures and 3×3 shifted for energies, which are extrapolated from a Gaussian smearing of 0.2 eV. Each energy had a search for lower electronic states. rev-vdW-DF2's also tested for a magnet, and the other methods have spin only where it found one. In a bond or a structure the slab's atoms are marked (s) and the layer's (l), and z is from the slab's highest atom under the layer alone. Atoms count as bonded within 1.22 times the sum of their covalent radii plus 0.1 Å, and hollows of different stacking aren't told apart. Wavenumbers are with the slab held still, so by the reduced mass the stretch of a bond to one of its atoms is too low, by up to about half where that atom is much the lighter. The layer is held still too, so the stretch of a heavy atom's bond to one of its light atoms can be several times too low. The layer's copies are spectators, and whatever the equation names is added to them. Every structure has that same count, which stay whole on the slab but are arranged anew, and its energy is taken against the layer alone, as its own search arranged it, which needn't be the lowest way. What is added can squeeze the spectators into the rest of a small cell, which can cost more than on a wide face at this coverage. Only a metal atom that is added, bare or in a complex, may bond to spectators, and not if one of its ligands is their like. Any other bond to one counts as another species, and so as another step. Whether such a layer would form, or last at a process's temperature, isn't tested here. Each reactant and product is at its lowest found, in a cell of its own with the whole layer.", "the_layer_alone_in_rev-vdW-DF2": {"copies_by_their_bonds": {"C to 1 Ru (×3); C to 2 Ru; H to 1 Ru": 3}}, "search": "The learned potential PET-MAD began 18 scans and 40 guesses with the bonds half made, tried tops in 64 further arrangements of the spectators, and refined the lowest. DFT tried 3 of its lowest paths, and a lower one may exist. Moves between sites, of the spectators too, are taken to be faster than the step.", "known_errors": ["Against 15 barriers of small molecules on Ru, Rh, Ir and NiAl, derived from measurements (three are those of functionals that match molecular beams, one of them RPBE), the mean absolute error was 0.41 eV (46% of the mean size) in rev-vdW-DF2, 0.50 (55%) in r²SCAN+rVV10, 0.35 (39%) in optB88-vdW and 0.16 (18%) in RPBE. On average rev-vdW-DF2 put the 7 from the gas 0.56 eV (77%) too low, the 5 splittings on the surface 0.29 eV (31%) too low and the 3 recombinations 0.28 eV (22%) too high. In rev-vdW-DF2, 29 differences between them of over 0.2 eV (0.87 on average) were 58% off, and 86% had the right sign. So rev-vdW-DF2 missed our pass mark (0.2 eV and 25%, with differences under 50% off and 85% right in sign). RPBE met it. Trends between faces are barely tested. No measured case had a halogen, a precursor or a large ligand, or was on Mo or a silicide.", "That check is of clean faces. Among spectators only two values were checked, water's binding among O on Ru and CO's barrier to burning among O on Rh (with 0.44 of a layer, against the measured 0.5), and the mean absolute error was 0.18 eV (20% of the mean size) in rev-vdW-DF2, 0.33 (37%) in r²SCAN+rVV10, 0.18 (21%) in optB88-vdW and 0.27 (30%) in RPBE. These are too few for a pass.", "A lower arrangement may exist. A fragment that is no step's reactant has seldom had such a start.", "Of 161 random states and tops on covered faces, a search twice as long from another seed found one lower by over 0.1 eV for 29 (18%), by 1.12 eV at most, and only a higher one for 25. It found one for 1 of the 2 that had none.", "In 14 random cases with no spin in the narrower cells, VASP's r²SCAN+rVV10 gave the saddles' heights over their two ends within 0.008 eV of this program's on average (1.0% of their mean size), and 0.04 eV at worst."], "outcome": "The top is a saddle that was converged on DFT's forces, with a negative curvature along its mode. DFT relaxations from its two sides gave the structures before and after it. Those could stop at 0.05 eV/Å, so either may be a shelf and no true minimum.", "top_above_the_reactants_eV": {"covered": {"rev-vdW-DF2": 0.77, "optB88-vdW": 0.89, "RPBE": 1.08}, "clean": {"rev-vdW-DF2": 0.6, "r²SCAN+rVV10": 0.57, "optB88-vdW": 0.71, "RPBE": 0.86}}, "top_above_the_free_molecule_eV": {"covered": {"rev-vdW-DF2": 0.01, "r²SCAN+rVV10": -0.03, "optB88-vdW": -0.04, "RPBE": 1.37, "range": "1.41 eV, 389% of their mean size (0.05 eV without RPBE)", "signs": "differ, but only by RPBE's"}, "clean": {"rev-vdW-DF2": -0.31, "r²SCAN+rVV10": -0.54, "optB88-vdW": -0.25, "RPBE": 0.84}}, "rise_of_the_top_from_the_clean_face_eV": {"rev-vdW-DF2": 0.32, "r²SCAN+rVV10": 0.5, "optB88-vdW": 0.21, "RPBE": 0.53, "range": "0.32 eV, 82% of their mean size (0.29 eV without RPBE)", "signs": "agree"}, "rates": {"about": "By transition-state theory, at kT/h over the highest in free energy of the top and the two sides, with no tunnelling, diffusion or count of equivalent paths. Where two fragments meet, a constant is per site, and is to be multiplied by both coverages. The adsorbate's atoms vibrate harmonically on a rigid slab, with imaginary modes and those under 50 cm⁻¹ raised to that, which understates the entropy of what is loosely bound. They leave out the layer's own vibrations and the entropy of its arrangements. The products apart have no energy here, so no rise to them is counted.", "°C": [200, 300, 400], "forward": {"rev-vdW-DF2_zero_point_change_to_the_top_eV": -0.16, "rev-vdW-DF2_prefactor_over_the_top_at_300_°C_per_s": "9.9e+11", "log10_rate_constant_per_s": {"rev-vdW-DF2": [5.5, 6.6, 7.5], "r²SCAN+rVV10": [5.9, 7.0, 7.8], "optB88-vdW": [4.1, 5.5, 6.5], "RPBE": [2.1, 3.9, 5.1], "range": [3.8, 3.1, 2.7], "range_without_RPBE": [1.8, 1.5, 1.3]}}, "from_the_gas": {"about": "Of an ideal gas that is trapped at every collision, and then either leaves or takes this step, on 15 sites a nm². It assumes a free way to where the path begins, which may be a ready hole in the layer, so the real chance may be orders of magnitude lower.", "collisions_per_site_and_s_at_10_Pa": [10000.0, 9500.0, 8700.0], "log10_chance_per_collision_if_the_way_in_is_free": {"rev-vdW-DF2": [-3.6, -3.7, -3.7], "r²SCAN+rVV10": [-3.1, -3.3, -3.4], "optB88-vdW": [-3.0, -3.2, -3.3], "RPBE": [-18.0, -15.6, -13.9], "range": [15.0, 12.4, 10.6], "range_without_RPBE": [0.6, 0.5, 0.4]}}}, "in_rev-vdW-DF2": {"apart": {"CH3CH(CH3)OH*": "O to 1 Ru", "H*": "H to 3 Ru"}, "along_the_path": {"before": {"eV_against_the_top_on_the_structures_mesh": -0.77, "parting_C7–H8_Å": 1.1, "bonded": "O to 1 Ru"}, "top": {"eV_against_the_top_on_the_structures_mesh": 0.0, "parting_C7–H8_Å": 1.53, "bonded": "C to 1 Ru; H to 1 Ru; O to 1 Ru"}, "after": {"eV_against_the_top_on_the_structures_mesh": -0.64, "parting_C7–H8_Å": 2.55, "bonded": "C to 1 Ru; H to 3 Ru; O to 1 Ru"}}, "at_the_top": {"bonds_to_the_slab_Å": {"C7–Ru(s)": [2.32], "H8–Ru(s)": [1.69], "O11–Ru(s)": [2.26]}, "own_bonds_Å": {"C1–C5": 1.52, "C5–C7": 1.51, "C5–O11": 1.46}, "bader_charge_e": -0.17, "bader_charges_e": {"C1": 0.02, "C5": 0.44, "C7": -0.15, "O11": -1.04}, "work_function_eV": {"the_layer_alone": 3.68, "with_it": 3.64}, "wavenumbers_cm-1": "976i 49 102 127 156 191 242 247 350 408 469 507 557 699 794 910 949 1036 1053 1090 1148 1218 1288 1325 1350 1389 1433 1435 1744 2708 2908 2930 3000 3010 3016 3445", "to_the_nearest_spectators_Å": ["H9–H(l) 2.02", "H6–H(l) 2.64", "O11–H(l) 2.71"], "structure_Å": "C1 0.00 0.00 4.15; H2 0.84 0.49 4.66; H3 -0.94 0.40 4.56; H4 0.03 -1.08 4.38; C5 0.06 0.24 2.65; H6 -0.78 -0.30 2.15; C7 -0.01 1.70 2.26; H8 1.05 2.14 1.25; H9 -1.04 2.05 2.33; H10 0.60 2.31 2.94; O11 1.31 -0.32 2.13; H12 1.30 -1.29 2.24; Ru(s) -0.02 1.97 -0.05; Ru(s) 1.37 -0.37 -0.13; H(l) -1.22 4.05 2.54; H(l) -2.38 -2.38 2.52; H(l) 3.95 -0.78 2.50"}}, "notes": ["Some of the clean face's values are from a cell of another width.", "In RPBE the reactant lies above the free molecule at this structure, so barriers and rates from that state mean little there."], "doubts": ["The barrier to getting through the layer from the gas has no estimate here, and may be what limits this step."], "run_times": ["a search for a fragment's layers with the learned potential PET-MAD (226 atoms): 4,389 s on 16 vCPUs (AMD EPYC).", "anneals by molecular dynamics, and relaxations with a learned potential, and not DFT (142 atoms): 111 s on one shared H100.", "relaxations with a learned potential, and not DFT (142 atoms): 1 s on one shared H100.", "rev-vdW-DF2 relaxation of a slab in our DFT code, 4 runs (142 atoms): 220 to 379 s each on 16 vCPUs (AMD EPYC).", "rev-vdW-DF2 single point on a slab in our DFT code, with a search for lower electronic states, 3 runs (142 to 154 atoms): 130 to 1,079 s each on 16 vCPUs (AMD EPYC, Intel Xeon).", "a search for a fragment's poses with the learned potential PET-MAD (112 atoms): 652 s on 16 vCPUs (Intel Xeon).", "a search for a step's saddles with the learned potential PET-MAD, 2 runs (112 to 154 atoms): 778 to 1,495 s each on 16 vCPUs (AMD EPYC).", "a search for a fragment's poses among spectators with the learned potential PET-MAD (154 atoms): 643 s on 16 vCPUs (Intel Xeon).", "rev-vdW-DF2 search for a saddle and its ends in our DFT code, with the learned potential PET-MAD choosing the steps (154 atoms): 2,162 s on 16 vCPUs (Intel Xeon).", "r²SCAN+rVV10 single point on a slab in our DFT code, with a search for lower electronic states, 2 runs (142 to 154 atoms): 298 to 401 s each on 16 vCPUs (AMD EPYC).", "optB88-vdW single point on a slab in our DFT code, with a search for lower electronic states, 2 runs (142 to 154 atoms): 106 to 116 s each on 16 vCPUs (AMD EPYC).", "RPBE single point on a slab in our DFT code, with a search for lower electronic states, 2 runs (142 to 154 atoms): 69 to 101 s each on 16 vCPUs (AMD EPYC).", "rev-vdW-DF2 force constants of an adsorbate by finite differences in our DFT code, 2 runs (154 atoms): 2,738 to 4,187 s each on 16 vCPUs (Intel Xeon)."]}